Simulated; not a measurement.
{"reaction": "Y(OtBu)3 + NH3 → Y(NH2)(OtBu)2 + tBuOH", "what": "Exchange of OtBu in tris(tert-butoxo)yttrium with NH3, in the gas", "ligands": {"OtBu": "tert-butoxo", "NH2": "amido"}, "about": "Each species is calculated as one uncharged molecule in vacuum, in its lowest form found, whatever its form in a real solid, liquid or vapour. Molecules are chosen to fill series, and some have never been made.", "series": ["Exchange of OtBu in M(OtBu)3 with NH3, in the gas", "Exchange of X in YX3 with NH3, in the gas"], "method": {"program": "The DFT code, in Gaussian basis sets, with all electrons and scalar relativity (X2C).", "structures": "Shapes, conformers and spins were searched with the learned potential OrbMol-v2. The lowest few of each spin were then relaxed in PBE0-D3(BJ), which also gave the harmonic vibrations. That used x2c-TZVPPall on C and H, and the energies' basis on other atoms.", "energies": "Single points on those structures, each with a search for lower electronic states, in x2c-TZVPPall (quadruple zeta from K on) with added diffuse functions, and with no counterpoise correction. Open shells are unrestricted, and so is a singlet where that lowers it. Each species has the spin that is lowest in ωB97M-V, which is the main method. ωB97M(2) is a double hybrid.", "CCSD(T)": "On restricted Hartree–Fock orbitals, in x2c-TZVPPall, plus MP2's change on going to x2c-QZVPPall with added diffuse functions. Hf to Hg instead have cc-pwCVTZ-PP and cc-pwCVQZ-PP, with core potentials. The valence is correlated, with any shells just under it, and the rest is frozen. It isn't extrapolated to a complete basis.", "thermal_terms": "An ideal gas at 1 bar, of rigid rotors with PBE0-D3(BJ)'s unscaled harmonic vibrations. The entropy of modes under about 100 cm⁻¹ is damped by Grimme's formula. Only one conformer counts, so entropies and free energies of floppy molecules are rough. All the methods share these terms, and the spin–orbit shift.", "charges_and_bond_orders": "Intrinsic charges and spin populations come from the DFT code's own form of intrinsic atomic orbitals, and bond orders are Wiberg–Mayer indices in similar orbitals.", "spin_orbit_coupling": "Its shift is that of self-consistent two-component PBE0, in a triple-zeta basis with spin–orbit core potentials on heavy atoms. A light degenerate radical has its first-order lowering instead, and a free F, Cl or Br atom has its hydride's shift plus that lowering (an atom's from the DFT code's built-in PBE atom)."}, "check_against_measurements": "This reaction counts as unchecked, as the check had too few cases like it. On 30 measured exchange enthalpies (nearly all the mean, per ligand, of replacing all of a centre's halides, methyls or hydrides with HF or water), ωB97M-V is off by a mean of 5 kJ/mol (11%), and passes the marks that were set beforehand.", "check_of_the_search": "Of 139 random reactions that were searched again, with 2.5 times the effort and other random starts, 0 of 263 species and 2 of 32 saddles came out over 4 kJ/mol lower. The largest fall in a barrier was 41 kJ/mol (13%). The reaction enthalpies moved by a mean of 0.1 kJ/mol (0.04%). That leaves out 1 whose repeat hadn't ended.", "products_less_reactants": {"enthalpy_at_298_K_kJ_per_mol": {"ωB97M-V": 80.8, "PBE0-D3(BJ)": 80.0, "r²SCAN-D4": 81.8, "ωB97M(2)": 84.2, "CCSD(T)": 84.3}, "agreement": "The 5 values agree on its sign. They span 4 kJ/mol, or 5% of ωB97M-V's.", "its_parts_kJ_per_mol": {"ωB97M-V electronic energy": 83.2, "spin–orbit shift": 0.0, "PBE0-D3(BJ) zero-point energy": 1.3, "heating to 298 K": -3.6}, "PBE0-D3(BJ)_entropy_at_298_K_J_per_mol_K": 24, "ωB97M-V_Gibbs_energy_at_1_bar_kJ_per_mol": {"298 K": 74, "500 K": 66, "700 K": 58}, "D3(BJ)_dispersion's_part_of_PBE0's_value_kJ_per_mol": 5.0}, "barrier": {"path": "One step, in the reactant's spin, in which one molecule of the co-reactant binds to the centre, and passes a hydrogen to the leaving ligand's donor atom. No other mechanism was searched, and one may be faster. Any complex of the two reactants isn't calculated here. Where a Lewis acid meets a base such as NH3 or H2O, the barrier from their complex can be higher by 100 kJ/mol or more.", "search": "It's the lowest found in 48 tries with the learned potential OrbMol-v2, refined in PBE0-D3(BJ). Only the potential's own saddle, which lies close by, was followed downhill to both sides.", "check_against_measurements": "This kind of step is unchecked, as the check had no such case. A check on 9 measured activation energies (of β-hydride elimination from alkyls of B, Al and Ga, and of the decay of SiH4, Si2H6 and GeH4) missed its marks, as only 5 gave a saddle in PBE0. With ωB97M-V added for such saddles, 9 of the same cases give one, and ωB97M-V is off by a mean of 10 kJ/mol (6.3%), and most on Si2H6, whose saddle lies under its products. Its changes between like molecules are 83% off, and too few are clear for a verdict.", "notes": ["The saddle lies below the separate reactants, which first bind to each other.", "In enthalpy the saddle lies below the separate products, so parting those takes more than this barrier."], "from_the_separate_reactants_to_the_saddle_without_tunnelling": {"enthalpy_at_298_K_kJ_per_mol": {"ωB97M-V": -31.9, "PBE0-D3(BJ)": -38.0, "r²SCAN-D4": -37.8, "ωB97M(2)": -29.6}, "agreement": "The 4 values agree on its sign. They span 8 kJ/mol, or 26% of ωB97M-V's.", "its_parts_kJ_per_mol": {"ωB97M-V electronic energy": -24.8, "spin–orbit shift": 0.0, "PBE0-D3(BJ) zero-point energy": -2.1, "heating to 298 K": -5.0}, "PBE0-D3(BJ)_entropy_at_298_K_J_per_mol_K": -177, "ωB97M-V_Gibbs_energy_at_1_bar_kJ_per_mol": {"298 K": 21, "500 K": 57, "700 K": 93}, "D3(BJ)_dispersion's_part_of_PBE0's_value_kJ_per_mol": -16.3}, "saddle_in_PBE0-D3(BJ)": {"imaginary_wavenumber_cm⁻¹": 488, "breaking": [{"bond": "N–H", "length_Å": 1.476, "order": 0.32}, {"bond": "Y–O", "length_Å": 2.287, "order": 0.38}], "forming": [{"bond": "O–H", "length_Å": 1.108, "order": 0.5}, {"bond": "Y–N", "length_Å": 2.309, "order": 0.55}], "moving_hydrogen's_intrinsic_charge_e": 0.34, "centre's_intrinsic_charge_e": 1.37, "atoms_Å": "Y 0.000 0.000 0.000; C 2.460 0.287 3.435; C 2.278 -0.822 2.404; C 1.833 -2.107 3.095; C 3.585 -1.058 1.654; O 1.293 -0.435 1.494; H 3.222 0.027 4.173; H 1.519 0.468 3.958; H 2.760 1.213 2.940; H 1.693 -2.900 2.357; H 2.571 -2.445 3.826; H 0.884 -1.945 3.610; H 3.449 -1.837 0.900; H 4.386 -1.367 2.329; H 3.896 -0.143 1.146; C 2.555 -1.008 -2.991; C 1.057 -0.767 -3.148; C 0.371 -2.043 -3.627; C 0.808 0.361 -4.143; O 0.520 -0.404 -1.912; H 3.016 -1.298 -3.938; H 2.732 -1.802 -2.263; H 3.044 -0.101 -2.633; H -0.704 -1.878 -3.723; H 0.532 -2.848 -2.906; H 0.757 -2.367 -4.596; H -0.263 0.546 -4.239; H 1.207 0.120 -5.131; H 1.284 1.280 -3.794; C -3.433 -0.437 -1.742; C -3.240 -1.160 -0.415; C -4.514 -1.118 0.414; C -2.795 -2.593 -0.651; O -2.203 -0.520 0.326; H -2.502 -0.438 -2.315; H -4.205 -0.924 -2.340; H -3.736 0.599 -1.575; H -4.357 -1.616 1.371; H -5.335 -1.615 -0.107; H -4.807 -0.085 0.609; H -2.603 -3.091 0.300; H -3.562 -3.156 -1.186; H -1.882 -2.616 -1.251; N -1.389 1.826 0.263; H -2.192 0.588 0.318; H -1.443 2.392 1.100; H -1.651 2.433 -0.504"}}, "rates": {"method": "Transition-state theory for this one path, with no tunnelling or recrossing, for a free precursor molecule in 100 Pa of the co-reactant. It's capped where the step or its reverse would outrun the collisions of hard spheres 5 Å across. Where the two bind by over about 90 kJ/mol, most of the precursor can be held as their complex, and reacts more slowly than this. It's the forward rate alone, in the high-pressure limit, so a small molecule at a reactor's pressure can be far slower, and a surface far faster. The rates aren't checked against measurements, and an error of 10 kJ/mol changes one 8-fold at 300 °C. The methods share their entropies, whose error can be tenfold too, and isn't in the spread.", "200 °C": {"log10_of_the_rate_per_s": {"ωB97M-V": -0.7, "PBE0-D3(BJ)": -0.6, "r²SCAN-D4": -0.8, "ωB97M(2)": -1.1}, "spread_across_methods_in_powers_of_ten": 0.5, "in_ωB97M-V": {"set_by": "the products' parting", "ΔH_kJ_per_mol": 81, "log10_of_the_prefactor_of_exp(−ΔH/RT)_per_s": 8.2}}, "300 °C": {"log10_of_the_rate_per_s": {"ωB97M-V": 0.9, "PBE0-D3(BJ)": 1.0, "r²SCAN-D4": 0.8, "ωB97M(2)": 0.6}, "spread_across_methods_in_powers_of_ten": 0.4, "in_ωB97M-V": {"set_by": "the products' parting", "ΔH_kJ_per_mol": 81, "log10_of_the_prefactor_of_exp(−ΔH/RT)_per_s": 8.3}}, "400 °C": {"log10_of_the_rate_per_s": {"ωB97M-V": 2.1, "PBE0-D3(BJ)": 2.1, "r²SCAN-D4": 2.0, "ωB97M(2)": 1.8}, "spread_across_methods_in_powers_of_ten": 0.3, "in_ωB97M-V": {"set_by": "the products' parting", "ΔH_kJ_per_mol": 82, "log10_of_the_prefactor_of_exp(−ΔH/RT)_per_s": 8.4}}}, "species": [{"species": "Y(OtBu)3", "name": "tris(tert-butoxo)yttrium", "formula": "C12H27O3Y", "spin": "singlet", "starts_relaxed": {"by the learned potential": 48, "by DFT, until clearly higher": 2}, "in_PBE0-D3(BJ)": {"bonds_to_the_centre": [{"ligand": "OtBu", "count": 3, "distances_Å": {"Y–O": 2.025}, "bond_order": 0.89, "relaxed_force_constant_N_per_m": 291, "ligand's_intrinsic_charge_e": -0.47}], "angles_degrees": {"O–Y–O": [120]}, "centre's_charge_e": {"intrinsic": 1.4, "Bader": 2.24}, "dipole_moment_D": 0.1, "highest_filled_level_eV": -7.08, "orbital_gap_eV": 5.69, "zero_point_energy_kJ_per_mol": 983.6, "entropy_at_298_K_J_per_mol_K": 696, "strongest_harmonic_infrared_bands_[cm⁻¹,km/mol]": [[1048, 858], [1235, 830], [3041, 206], [3124, 289], [3129, 265]], "atoms_Å": "Y 0.000 0.000 0.000; C 1.341 1.632 3.609; C 1.727 0.319 2.937; C 1.372 -0.854 3.846; C 3.220 0.308 2.627; O 1.012 0.196 1.743; H 1.874 1.771 4.552; H 0.269 1.648 3.812; H 1.581 2.473 2.954; H 1.635 -1.796 3.361; H 1.904 -0.798 4.798; H 0.299 -0.859 4.049; H 3.492 -0.625 2.128; H 3.819 0.401 3.535; H 3.470 1.136 1.961; C 0.738 -0.630 -4.062; C 1.709 -0.232 -2.955; C 2.339 1.120 -3.273; C 2.797 -1.290 -2.806; O 1.009 -0.130 -1.750; H 1.244 -0.720 -5.025; H -0.051 0.119 -4.154; H 0.273 -1.589 -3.825; H 3.019 1.414 -2.471; H 1.562 1.883 -3.364; H 2.901 1.089 -4.209; H 3.477 -1.015 -1.997; H 3.377 -1.400 -3.724; H 2.349 -2.257 -2.565; C -4.002 1.111 -0.425; C -3.413 -0.228 0.007; C -3.890 -0.578 1.413; C -3.827 -1.320 -0.974; O -2.021 -0.127 0.010; H -3.647 1.370 -1.425; H -5.094 1.080 -0.445; H -3.693 1.897 0.267; H -3.455 -1.529 1.730; H -4.977 -0.665 1.457; H -3.575 0.193 2.118; H -3.396 -2.277 -0.673; H -4.913 -1.430 -1.016; H -3.465 -1.080 -1.976"}}, {"species": "NH3", "name": "ammonia", "formula": "H3N", "smiles": "N", "spin": "singlet"}, {"species": "Y(NH2)(OtBu)2", "name": "amidobis(tert-butoxo)yttrium", "formula": "C8H20NO2Y", "spin": "singlet", "starts_relaxed": {"by the learned potential": 40, "by DFT, until clearly higher": 2}, "in_PBE0-D3(BJ)": {"bonds_to_the_centre": [{"ligand": "NH2", "count": 1, "distances_Å": {"Y–N": 2.154}, "bond_order": 0.94, "relaxed_force_constant_N_per_m": 228, "ligand's_intrinsic_charge_e": -0.47}, {"ligand": "OtBu", "count": 2, "distances_Å": {"Y–O": 2.025}, "bond_order": 0.9, "relaxed_force_constant_N_per_m": 287, "ligand's_intrinsic_charge_e": -0.47}], "angles_degrees": {"N–Y–O": [117], "O–Y–O": [126]}, "centre's_charge_e": {"intrinsic": 1.39, "Bader": 2.21}, "dipole_moment_D": 0.34, "highest_filled_level_eV": -6.5, "orbital_gap_eV": 5.19, "zero_point_energy_kJ_per_mol": 719.2, "entropy_at_298_K_J_per_mol_K": 589, "strongest_harmonic_infrared_bands_[cm⁻¹,km/mol]": [[549, 182], [1047, 462], [1235, 424], [1258, 186], [3124, 192]], "atoms_Å": "Y 0.000 0.000 0.000; N 0.986 -0.247 -1.899; H 0.750 0.209 -2.771; H 1.779 -0.842 -2.104; C -3.846 1.394 0.724; C -2.637 2.169 0.210; C -2.260 3.263 1.203; C -2.949 2.783 -1.150; O -1.559 1.290 0.074; H -3.618 0.940 1.690; H -4.107 0.600 0.022; H -4.715 2.044 0.845; H -3.075 3.977 1.341; H -1.384 3.809 0.845; H -2.019 2.823 2.173; H -2.077 3.322 -1.526; H -3.788 3.480 -1.092; H -3.201 1.998 -1.866; C 0.689 -1.037 3.948; C 1.183 -1.747 2.692; C 2.707 -1.774 2.672; C 0.637 -3.171 2.649; O 0.729 -1.057 1.566; H 1.022 -1.548 4.854; H 1.066 -0.012 3.974; H -0.403 -1.000 3.955; H 3.060 -2.264 1.762; H 3.110 -2.311 3.533; H 3.101 -0.755 2.687; H 0.972 -3.672 1.739; H -0.455 -3.154 2.652; H 0.973 -3.754 3.509"}}, {"species": "tBuOH", "name": "tert-butanol", "formula": "C4H10O", "smiles": "CC(C)(C)O", "spin": "singlet"}], "run_times": ["search over shapes, conformers and spins, with the learned potential OrbMol-v2, 4 runs (4 to 43 atoms): 11 to 350 s each on 4 vCPUs (AMD EPYC).", "PBE0-D3(BJ) relaxations and vibrations, in the DFT code, 2 runs (32 to 43 atoms): 353 to 924 s each on 16 vCPUs (AMD EPYC).", "single points in four functionals, with PBE0's charges and bond orders, in the DFT code, 3 runs (32 to 47 atoms): 235 to 429 s each on 16 vCPUs (AMD EPYC).", "PBE0-D3(BJ) relaxations and vibrations, in the DFT code, 2 runs (4 to 15 atoms): 7 to 30 s each on 4 vCPUs (AMD EPYC).", "single points in four functionals, with PBE0's charges and bond orders, in the DFT code, 2 runs (4 to 15 atoms): 15 to 38 s each on 4 vCPUs (AMD EPYC).", "PBE0 single points without and with spin–orbit coupling, in the DFT code, 3 runs (32 to 47 atoms): 34 to 58 s each on 16 vCPUs (AMD EPYC).", "CCSD(T) in a triple-zeta basis, and MP2 in a quadruple-zeta one, in the DFT code, 2 runs (32 to 43 atoms): 52 to 162 s each on one H200.", "PBE0 single points without and with spin–orbit coupling, in the DFT code, 2 runs (4 to 15 atoms): 3 to 5 s each on 4 vCPUs (AMD EPYC).", "CCSD(T) in a triple-zeta basis, and MP2 in a quadruple-zeta one, in the DFT code (4 atoms): 3 s on 4 vCPUs (AMD EPYC).", "CCSD(T) in a triple-zeta basis, and MP2 in a quadruple-zeta one, in the DFT code (15 atoms): 28 s on 16 vCPUs (AMD EPYC).", "search for the saddle point, with the learned potential OrbMol-v2 (47 atoms): 2,284 s on 4 vCPUs (AMD EPYC).", "PBE0-D3(BJ) saddle search and vibrations, in the DFT code (47 atoms): 830 s on 16 vCPUs (AMD EPYC)."]}